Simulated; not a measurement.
{"formula": "Pd14PtAl", "space_group": "Amm2", "property": "magnetic ground state among collinear orders", "method": {"name": "r²SCAN", "program": "dft", "known_error": "On metals with no moment on V to Ni or in an f shell in our tests, it told rightly whether a magnet has a net moment or is an antiferromagnet in 4 of 7, gave moments to 7 of 18 that have no magnetic order, and made weak magnets' moments several times too large. Its competing phases and elements may have used any of our builds. Put on one zero, their energies agreed within 0.13 meV per atom in nine of ten, but about one magnetic run in fifty ended in another state."}, "notes": ["The moments are spins alone, and a site's is that within a sphere whose radius is about 0.4 of its atom's shortest bond.", "A label such as Pd1 counts that element's sites, in the structure's order.", "The values with spin–orbit coupling rest on a further run, with no atom moved and the spins started along c. All the others leave it out."], "caution": "Some of these results are doubtful; see the notes after them.", "structure": {"cell": {"a": 9.042, "b": 5.513, "c": 9.549}, "sites": [["Pd", "2a", 0, 0, 0], ["Pd", "2a", 0, 0, 0.5002], ["Pd", "4c", 0.2486, 0, 0.1677], ["Pd", "4c", 0.2537, 0, 0.6693], ["Pd", "4d", 0, 0.2493, 0.7507], ["Pd", "4e", 0.5, 0.2485, 0.0859], ["Pd", "8f", 0.2552, 0.2473, 0.9166], ["Pt", "2b", 0.5, 0, 0.3334], ["Al", "2b", 0.5, 0, 0.8333]], "relaxed_in": "r²SCAN", "starting_structure": "a calculated one from the Alexandria database"}, "values": {"magnetic_order": "ferromagnetic", "kind_of_order_is_decided_in_this_method": true, "net_moment_μB_per_formula_unit": 4.08, "magnetisation_T": 0.2, "site_moments_μB": {"Pd1": 0.36, "Pd2": 0.3, "Pd3": 0.29, "Pd4": 0.26, "Pd5": 0.37, "Pd6": 0.22, "Pd7": 0.27, "Pt": 0.29}, "spin_polarisation_at_fermi_level_percent": -53, "with_spin_orbit": {"sizes_of_spin_moments_μB": {"Pd": {"from": 0.16, "to": 0.31}, "Pt": 0.21}, "net_spin_moment_μB_per_formula_unit": 3.09}, "without_it_on_the_same_k_points": {"sizes_of_spin_moments_μB": {"Pd": {"from": 0.2, "to": 0.35}, "Pt": 0.27}, "net_spin_moment_μB_per_formula_unit": 3.63}, "list_of_orders": [{"order": "parallel spins", "energy_meV_per_magnetic_atom": 0}, {"order": "no moments", "energy_meV_per_magnetic_atom": 4.7}]}, "ground_state": {"method": "r²SCAN", "program": "dft", "energy_above_hull_meV_per_atom": 24}, "notes_on_the_results": {"notes": ["By their coarse meshes of k-points, the list's energies can be several meV off.", "The polarisation is averaged over about 0.1 eV, and is negative since it favours the minority spin.", "DFT often gives a metal weak moments that the real one lacks, so this one's may not be real.", "This is the lowest state found from ten collinear starts. The list's distances and energies, per Pd or Pt atom, are from rougher runs with fewer k-points, on the structure relaxed from parallel spins. With the two compared states relaxed and with the full k-points, the best other state lies 4.9 meV per Pd or Pt atom higher."]}}